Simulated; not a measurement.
{"formula": "ZrVB4", "space_group": "Pbam", "property": "plasma frequency and Fermi velocity", "method": {"name": "r²SCAN", "program": "The DFT code and BoltzTraP2 26.3.1", "known_error": "In our tests on 28 metals, its plasma frequencies missed the measured ones by 13% in the median and were mostly too high, most of all in the magnets Fe and FeSn, at 1.7 and 2.6 times the measured."}, "notes": ["BoltzTraP2 interpolated the bands from 670 irreducible k-points. The sums over the Fermi surface are at 300 K, without spin–orbit coupling. The plasma frequency is Drude's, unscreened. All electrons are taken to have one mean free path λ, which isn't calculated. Correlations that make electrons heavier are left out.", "These are the figures of the magnetic order that is given, and can change much with that order."], "caution": "The crystal's structure or ground state is in some doubt; see the notes after the results.", "values": {"plasma_frequency_eV": 2.98, "rms_fermi_velocity_1e5_m_per_s": 3.92, "resistivity_times_mean_free_path_1e-16_ohm_m2": 23.5, "lowest_plasma_frequency_eV": 2.12, "highest_plasma_frequency_eV": 3.79, "resistivity_times_mean_free_path_along_best_axis_1e-16_ohm_m2": 15.0, "resistivity_times_mean_free_path_along_worst_axis_1e-16_ohm_m2": 41.1}, "structure": {"cell": {"a": 5.854, "b": 11.299, "c": 3.367}, "sites": [["Zr", "4g", 0.1263, 0.1495, 0], ["V", "4g", 0.1293, 0.416, 0], ["B", "4h", 0.0225, 0.6947, 0.5], ["B", "4h", 0.1158, 0.5482, 0.5], ["B", "4h", 0.132, 0.9675, 0.5], ["B", "4h", 0.2095, 0.8129, 0.5]], "relaxed_in": "r²SCAN", "starting_structure": "a calculated one from the Alexandria database"}, "ground_state": {"method": "r²SCAN", "program": "dft", "energy_above_hull_meV_per_atom": 82, "magnetic_order": "antiferromagnetic", "kind_of_order_is_decided_in_this_method": false}, "notes_on_the_results": {"notes": ["The plasma frequency is 3.79 eV along c, 2.80 along a and 2.12 along b, with a root mean square of 2.98. On their own k-mesh, these sums have 0.21 states per eV and atom at the Fermi level.", "The resistivity times λ is 15.0 × 10⁻¹⁶ Ω m² along c, 27.3 along a and 41.1 along b, with a harmonic mean of 23.5.", "The remaining notes are on the crystal's structure and ground state.", "Another structure of this formula, one built by analogy with a form of ZrTaB₄, in space group P6/mmm, lies 36 meV per atom below the crystal.", "The magnetic order is undecided, since the lowest states are too close to rank with confidence. DFT often gives a metal weak moments that the real one lacks, so this one's may not be real."]}, "run_times": {"this_property": ["r²SCAN single point with band energies, 5 runs (24 atoms, 396 k-points, spin-polarised): from 37 s (bands at 95 k-points) to 2.2 min (bands at 670 k-points) on 16 vCPUs (Intel Xeon), summing to 5.9 min.", "BoltzTraP2, band interpolation and Boltzmann transport, 3 runs (24 atoms, 12 bands): from 4 s (95 irreducible k-points) to 6 s (670 irreducible k-points) on 4 vCPUs (Intel Xeon), summing to 14 s.", "Together these used 95 vCPU-minutes."]}}